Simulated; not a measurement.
{"formula": "InGa2Te3", "space_group": "C2/m", "property": "spin–orbit splittings at the band edges", "method": {"name": "r²SCAN with spin–orbit coupling", "program": "dft", "known_error": "In our tests on 11 semiconductors with no atom heavier than tellurium, r²SCAN's split-off energies were typically 5% under the measured ones (in Carrier and Wei, arXiv:cond-mat/0403409), while its gaps are usually too narrow, and its spin splittings have had only one test against measurement (Sakano et al., arXiv:1205.3005)."}, "notes": ["The bands, and so the gap, were made self-consistent with spin–orbit coupling, with no atom moved.", "The crystal has an inversion, which with time reversal keeps every level twofold, so no band's spins are split.", "Coordinates of k are in the reciprocal axes of the conventional cell.", "The remaining notes are on the crystal's structure and ground state.", "The gap in r²SCAN+rVV10 is typically 20 to 30% too narrow, by our tests."], "values": {"r²SCAN_gap_without_the_coupling_eV": 1.28, "r²SCAN_gap_with_the_coupling_eV": 1.21, "valence_top_at": "near k = (0.77, 0, 0)", "conduction_bottom_at": "near k = (0.96, 0, −0.29)", "valence_spin_splitting_meV": 0, "valence_spin_splitting_coefficient_α_eV_Å": 0, "conduction_spin_splitting_meV": 0, "conduction_spin_splitting_coefficient_α_eV_Å": 0}, "structure": {"cell": {"a": 17.896, "b": 4.152, "c": 10.808, "beta": 105.94}, "sites": [["In", "4i", 0.1398, 0, 0.4216], ["Ga", "4i", 0.243, 0, 0.2928], ["Ga", "4i", 0.4387, 0, 0.9159], ["Te", "4i", 0.1509, 0, 0.0534], ["Te", "4i", 0.1604, 0, 0.6903], ["Te", "4i", 0.4665, 0, 0.6842]], "relaxed_in": "r²SCAN+rVV10", "starting_structure": "a calculated one, made by putting other elements into a structure from the Materials Project or the Crystallography Open Database and relaxing it with the learned potential PET-OMat"}, "ground_state": {"method": "r²SCAN+rVV10", "program": "dft", "energy_above_hull_meV_per_atom": 18, "magnetic_order": "none"}, "notes_on_the_results": {"notes": ["Without the coupling, neither edge is a threefold level that lies clear of the other bands, so no split-off energy is given."]}, "run_times": {"this_property": ["r²SCAN single point, 2 runs (12 atoms): 10 s (24 k-points) and 35 s (120 k-points) on 4 vCPUs (Intel Xeon).", "r²SCAN single point with band energies, 4 runs (12 atoms, 24 k-points): from 15 s (bands at 12 k-points) to 30 s (bands at 41 k-points) on 4 vCPUs (Intel Xeon), summing to 86 s.", "r²SCAN+SOC single point with band energies (12 atoms, 24 k-points, with a search for the band edges over many further k-points): 18 s on 16 vCPUs (AMD EPYC).", "Together these used 14 vCPU-minutes."]}}